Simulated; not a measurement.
{"formula": "BiMgO2F", "space_group": "P2_1/m", "property": "electric field gradients and quadrupole couplings", "method": {"name": "r²SCAN", "program": "dft", "known_error": "In our tests on 74 crystals, 83 quadrupole couplings of various elements lay typically 10% from the measured ones, and within 25% four times in five, though small ones can be far off."}, "notes": ["The gradients are for atoms at rest. Vzz is the tensor's principal value of largest size. A coupling is the size of eQVzz/h, for the isotope's tabulated quadrupole moment Q (Stone, IAEA, INDC(NDS)-0833, 2021, and for Bi arXiv:2503.19488). A site's number counts its element's sites in the structure's order. The gradients are calculated with harder PAW data than usual, which can change the gradients at elements other than Bi by about a tenth.", "Spin–orbit coupling is left out, which can move the gradients at and beside Bi. In our tests it moved some heavy elements' by next to nothing, and Bi's in Bi₂Se₃ by over half.", "The remaining notes are on the crystal's structure and ground state.", "With spin–orbit coupling a gap in r²SCAN is usually too narrow, so it needn't be nearer the real one than the gap without."], "values": {"sites": {"Bi": {"Vzz_1e21_V_per_m2": -61.9, "asymmetry": 0.02, "Vzz_axis": "at 23° to its shortest bond (to O)", "isotope": "209Bi", "quadrupole_coupling_size_MHz": 632, "highest_NQR_line_MHz": 105}, "Mg": {"Vzz_1e21_V_per_m2": 0.88, "asymmetry": 0.57, "isotope": "25Mg", "quadrupole_coupling_size_MHz": 4.24, "highest_NQR_line_MHz": 1.21}, "O1": {"Vzz_1e21_V_per_m2": -3.66, "asymmetry": 0.17, "isotope": "17O", "quadrupole_coupling_size_MHz": 2.27, "highest_NQR_line_MHz": 0.676}, "O2": {"Vzz_1e21_V_per_m2": 7.14, "asymmetry": 0.04, "isotope": "17O", "quadrupole_coupling_size_MHz": 4.42, "highest_NQR_line_MHz": 1.33}, "F": {"Vzz_1e21_V_per_m2": -2.04, "asymmetry": 0.75}}}, "structure": {"cell": {"a": 5.001, "b": 3.94, "c": 7.48, "beta": 93.23}, "sites": [["Bi", "2e", 0.2401, 0.25, 0.1428], ["Mg", "2e", 0.1239, 0.25, 0.6303], ["O", "2e", 0.9758, 0.25, 0.8849], ["O", "2e", 1.0067, 0.25, 0.3667], ["F", "2e", 0.4993, 0.25, 0.6826]], "relaxed_in": "r²SCAN", "starting_structure": "a calculated one from the Open Quantum Materials Database"}, "ground_state": {"method": "r²SCAN", "program": "dft", "energy_above_hull_meV_per_atom": 37, "magnetic_order": "none"}, "notes_on_the_results": {"notes": ["By Löwdin's projections, Bi's p orbital along the axis of Vzz holds 0.71 electrons, and the two across it 0.52 each on average. These counts move charge from anions to cations, so they compare only between sites with like neighbours, and to about 0.03 electron. In our tests an imbalance of under 0.2 electron followed the gradient poorly.", "The remaining notes are on the crystal's structure and ground state.", "Without spin–orbit coupling, a wide gap in r²SCAN of an oxide of Bi is typically within about 10% of the measured edge of absorption."]}, "run_times": {"this_property": ["r²SCAN single point with electric field gradients (10 atoms, 280 k-points, 800 eV cutoff): 34 s on 4 vCPUs (AMD EPYC).", "r²SCAN single point (10 atoms, 280 k-points): 18 s on 4 vCPUs (AMD EPYC).", "Together these used 3.5 vCPU-minutes."]}}